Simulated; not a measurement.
{"formula": "Ba4SnS5", "space_group": "I4", "property": "a calculation that gave no result", "of": {"calculation": "a search for hops corrected by DFT", "settings": {"ion": "S", "by": "interstitial", "charge": 0, "directions": 1}}, "method": {"name": "a search for hops corrected by DFT, for the crystal as relaxed in r²SCAN+rVV10", "program": "UPET 0.3.1, and the DFT code"}, "notes": ["The remaining notes are on the crystal's structure and ground state.", "The gap in r²SCAN+rVV10 is typically 20 to 30% too narrow, by our tests."], "structure": {"cell": {"a": 9.921, "c": 6.36}, "sites": [["Ba", "8c", 0.1002, 0.2979, 0], ["Sn", "2a", 0, 0, 0.4881], ["S", "2a", 0, 0, 0.0888], ["S", "8c", 0.0968, 0.2942, 0.499]], "relaxed_in": "r²SCAN+rVV10", "starting_structure": "a calculated one from the Alexandria database"}, "ground_state": {"method": "r²SCAN+rVV10", "program": "dft", "energy_above_hull_meV_per_atom": 41, "magnetic_order": "none"}, "notes_on_the_results": {"notes": ["No barrier is given for interstitial S in a neutral cell, since one candidate hop's saddle wasn't reached or wasn't sought, and the learned potential's rough energy halfway along it, 0.56 eV in this supercell, leaves open that this hop gives a lower path, once 0.05 eV is allowed for that energy's error. The search ran in the learned potential PET-MAD, in a supercell of 80 atoms that repeats every 14.0 Å, with the crystal's lattice held. The supercell is neutral, but its interstitial may pass charge to the crystal's bands, and a real one may be charged. In PET-MAD the perfect supercell is slightly unstable: relaxed from small random shifts, its atoms end up to 0.22 Å from their sites, and its energy falls by 0.5 meV per atom, or 0.04 eV in all. The hops are those of the distorted supercell, with one of each kind standing for the rest. As the potential relaxes it in this supercell, without DFT, the interstitial can rest in several forms. Form A is at (0.00, 0.00, 0.78), with 1 Sn at 2.34 Å, 4 Ba at 3.27 to 3.35 Å and 1 S at 2.63 Å. Form B, which is 0.44 eV higher, is at (0.44, 0.31, 0.09), with 1 Sn at 2.62 Å, 3 Ba at 3.05 to 3.33 Å and 1 S at 2.08 Å. Form C, which is 0.44 eV higher, is a pair of S atoms 2.13 Å apart that share one S2 site. Form D, which is 0.64 eV higher, is a pair of S atoms 2.11 Å apart that share one S2 site. Energies are counted from the interstitial's lowest form, and the potential's values, in the same supercell, are in brackets. Those values, all of the potential's other figures below and the lengths of the hops come from structures that the potential relaxed and DFT didn't. The interstitial's hop calculated in r²SCAN+rVV10 is one from form C to form C, in which 3 atoms move, but not in step, by 3.59, 1.27 and 0.89 Å, with its saddle at 0.90 eV (1.02). For the lowest interstitial, DFT's energy is that of a structure which the potential relaxed and DFT didn't. The potential's own energies, on structures that it relaxed and DFT didn't, give 1.02 eV in this supercell. Taken as they stand, DFT's give a path along c at 0.90 eV. That figure is at best an upper limit, and doesn't count as a value. For such a defect a potential can be much farther from DFT than for a simple ion in a salt. In the supercell the potential has 1.02 eV for the saddle that limits its own easiest path, and on the same structures, with no atom moved, a second potential, PET-OMat, has 0.66 eV."]}, "run_times": {"this_calculation": ["The learned potential PET-MAD, relaxations and nudged elastic bands for an interstitial's hops, then single points of the smaller cell in PET-OMat (81 atoms, at least 22 paths, minima and saddles relaxed again with 321 atoms): 1.7 h on 16 vCPUs (AMD EPYC).", "The learned potential PET-MAD, finite-difference Hessian to precondition DFT's steps, 2 runs (81 atoms): 48 to 50 s each on 4 vCPUs (AMD EPYC).", "r²SCAN+rVV10 single point, 3 runs (81 atoms, 1 k-point, spin-polarised): 18 to 45 s each on 16 vCPUs, summing to 83 s.", "Together these used 28 vCPU-hours."]}}